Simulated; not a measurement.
{"formula": "CsRb2K(TeO3)2", "space_group": "P321", "property": "orbital make-up of the electronic states", "method": {"name": "r²SCAN, with Löwdin's projections of the states", "program": "our DFT code", "known_error": "In our tests on 61 crystals, our DFT code and VASP agreed within 0.05 eV on a centre and 1 point on a share nine times in ten, but another choice of orbitals often changes a share by 10 to 60% of itself, and typically moves a centre by 0.1 eV, or by 0.3 for an early metal's d and 0.7 for a metal's p."}, "notes": ["Our DFT code projects the states on free atoms' orbitals, made orthogonal by Löwdin's method, and our own script averages over energy, so counts and shares are approximate.", "A shell's centre is the mean energy of the middle 80% of its filled states, over all its element's atoms, and its marks are the means around their 10% and 90% points. Its count includes its share of the bonds, so a formally empty shell has one too.", "What a shell has below the lowest energy that is counted, as in the 2s bands of N, O and F, is left out, so its count can be short.", "The shares of the highest filled and the lowest empty state are means over any states that are degenerate with them. Those within 0.3 eV can differ, since a flatter band nearby can outweigh that state.", "The rest of the states lies in shells that aren't named, such as most elements' outer s, or in no orbital, as between the atoms. At the lowest empty state it is so large that the named shells are a poor description. Most metals' empty p shells aren't projected on, so their neighbours' counts and shares take in part of that weight.", "The empty d shell of Cs isn't projected on, so the other atoms' shares take in part of that weight.", "These states are calculated without spin–orbit coupling, which would split Cs 5p, Rb 4p and Te 5p.", "The remaining notes are on the crystal's structure and ground state.", "The gap in r²SCAN is typically 20 to 30% too narrow, by our tests."], "structure": {"cell": {"a": 6.497, "c": 7.763}, "sites": [["Cs", "1a", 0, 0, 0], ["Rb", "2d", "1/3", "2/3", 0.3692], ["K", "1b", 0, 0, 0.5], ["Te", "2d", "1/3", "2/3", 0.822], ["O", "6g", 0.1361, 0.7566, 0.7131]], "relaxed_in": "r²SCAN", "starting_structure": "a calculated one from the Open Quantum Materials Database"}, "values": {"filled_shells": {"Cs 5p": {"electrons_per_atom": 5.9, "centre_eV": -6.65, "lower_mark_eV": -6.8, "upper_mark_eV": -6.0}, "Rb 4p": {"electrons_per_atom": 6.0, "centre_eV": -9.21, "lower_mark_eV": -9.3, "upper_mark_eV": -9.1}, "K 3p": {"electrons_per_atom": 6.0, "centre_eV": -11.36, "lower_mark_eV": -11.4, "upper_mark_eV": -11.3}, "Te 5s": {"electrons_per_atom": 1.2, "centre_eV": -7.93, "lower_mark_eV": -8.7, "upper_mark_eV": -1.6}, "Te 5p": {"electrons_per_atom": 2.1, "centre_eV": -3.42, "lower_mark_eV": -5.0, "upper_mark_eV": -1.5}, "O 2p": {"electrons_per_atom": 5.1, "centre_eV": -1.49, "lower_mark_eV": -4.2, "upper_mark_eV": -0.3}}, "shares_within_0.3_eV_of_the_valence_band_top_percent": {"O 2p": 76, "Te 5p": 9, "Te 5s": 7, "the rest": 8}, "shares_within_0.3_eV_of_the_conduction_band_bottom_percent": {"Te 5p": 40, "O 2p": 24, "the rest": 36}, "shares_of_the_highest_filled_state_percent": {"O 2p": 76, "Te 5p": 9, "Te 5s": 9, "the rest": 6}, "shares_of_the_lowest_empty_state_percent": {"Te 5p": 36, "O 2p": 22, "the rest": 42}}, "ground_state": {"method": "r²SCAN", "program": "our DFT code", "energy_above_hull_meV_per_atom": 11, "magnetic_order": "none"}, "notes_on_the_results": {"notes": ["Energies are from the valence-band top, and states are counted down to −12 eV, or −17 for Cs 5p, Rb 4p, K 3p and Te 5s. A shell may have gaps between its marks, so its centre is a mean and needn't be a level. Weight in a distant band can pull a mark far out, and the centre too.", "The highest energy at which Cs 5p holds most of the states is −6.44 eV, and the next band begins 2.60 eV above that. The highest energy at which Rb 4p holds most of the states is −9.04 eV, and the next band begins 0.40 eV above that. The highest energy at which K 3p holds most of the states is −11.29 eV, and the next band begins 1.90 eV above that."]}, "run_times": {"this_property": ["Our DFT code, r²SCAN single point with density of states (12 atoms, 100 k-points, 700-point k-mesh for the density of states): 31 s on 16 vCPUs (Intel Xeon)."]}}